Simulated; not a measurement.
{"formula": "Na2S2O3", "space_group": "P2_1/c", "property": "point defect", "of": {"defect": "Cl on O's site", "site": ["O", "4e", 0.3834, 0.5857, 0.3394]}, "method": {"name": "r²SCAN supercell at one k-point, searched from several starting structures in PBEsol, corrected for its size, and set against HSE06's band edges", "program": "VASP 6.6.1, with our DFT code for the band edges and the permittivity, and pydefect 0.10.1 for the correction"}, "notes": ["Only the nearest neighbours are listed, so longer bonds may be left out.", "The remaining notes are on the crystal's structure and ground state.", "The gap in r²SCAN is typically 20 to 30% too narrow, by our tests."], "caution": "Some of these results are doubtful; see the notes after them.", "values": {"stable_charges": null, "transition_levels": null, "formation_energy_with_fermi_level_at_valence_band_top_eV": null, "formation_energy_with_fermi_level_in_mid_gap_eV": null}, "structure": {"cell": {"a": 8.48, "b": 8.077, "c": 6.4, "beta": 96.81}, "sites": [["Na", "4e", 0.0464, 0.1967, 0.1236], ["Na", "4e", 0.4177, 0.6261, 0.7046], ["S", "4e", 0.2331, 0.5479, 0.2044], ["S", "4e", 0.2883, 0.1047, 0.4753], ["O", "4e", 0.1182, 0.0372, 0.824], ["O", "4e", 0.1634, 0.7041, 0.1163], ["O", "4e", 0.3834, 0.5857, 0.3394]], "relaxed_in": "r²SCAN", "starting_structure": "a measured one from the Crystallography Open Database"}, "ground_state": {"method": "r²SCAN", "program": "our DFT code", "energy_above_hull_meV_per_atom": 44, "magnetic_order": "none"}, "notes_on_the_results": {"notes": ["Charges from +1 to −3 were calculated, in a supercell of 56 atoms whose images lie 10.0 Å apart. There, at one mean-value k-point, away from Γ, VASP relaxed 20 defect structures with PBEsol, and then, with r²SCAN, the best at each charge that the defect held. A relaxation stops, often at its first step in the second functional, once it is predicted to gain under 4 meV more in the first or 8 meV in the second, and that gain is counted. One that runs out of steps may have up to 50 meV left. The size correction (after Kumagai and Oba) uses a static permittivity of 5.3 to 6.7 by axis. Of three sites it is on the one that is lowest at a charge of +1, by 0.06 and 0.14 eV in PBEsol. Its other charges were started only there, and on another site its levels may differ.", "The band edges are HSE06's, by our DFT code, 5.7 eV apart. Aligned by the mean electrostatic potential, HSE06's valence-band top lies 0.55 eV below r²SCAN's, and its conduction-band bottom 0.29 eV above r²SCAN's, whose gap is 4.84 eV with the supercell's settings. Unless it is said below, a deep level stays put while those edges move, so its depth changes by that edge's shift.", "The defect's levels aren't settled, since at a charge of −3 the whole cell rearranged. Started from the same rearrangement, the perfect supercell gains nothing that matters in PBEsol, so the rearrangement is the defect's own, and reaches too far for this cell.", "The study goes on without counting those runs of the defect, so none of the numbers below is settled. As the Fermi level rises through the gap, the defect's charge goes from +1 to 0, then −1, then −3. (+1/0) isn't settled: it comes out 1.17 eV above the valence-band top and 4.52 eV below the conduction-band bottom, but would move towards the trapped hole's level by as much as that one is too deep. The crossing (+1/−1) doesn't depend on that, and lies 2.05 eV above the valence-band top. (0/−1) lies 2.94 eV above the valence-band top and 2.74 eV below the conduction-band bottom: its hole traps itself on and around one S (one with 2 O and 1 S neighbours). That comes from the closed shell's own orbital, counted from the band edge, which avoids the self-interaction that spreads such a carrier. This level moves with that edge, so HSE06's shift is no part of its depth. In our tests a carrier that spreads this far over its neighbours came out 0.2 to 0.3 eV too deep in a cell of the usual size. (−1/−3) lies 4.61 eV above the valence-band top and 1.08 eV below the conduction-band bottom. It takes more than one electron at once (negative U), and there the charge −2 lies 0.40 eV higher.", "At a charge of +1, it has 1 S at 2.15 Å, where O had 1 S at 1.48 Å, and lies 0.8 Å off the site, and one Na atom has moved 0.9 Å away from the defect's site. At a charge of −1, it has 4 Na at 2.57 to 3.04 Å, 2 S at 2.98 to 3.13 Å and 1 O at 3.09 Å, where O had 1 S at 1.48 Å, 3 Na at 2.34 to 2.51 Å and 1 O at 3.02 Å (of which 1 S is now 3.18 Å away), and lies 1.8 Å off the site, and one S atom has moved 1.0 Å away from the defect's site. At a charge of −3, it has 3 Na at 2.59 to 2.63 Å and 2 O at 3.08 to 3.12 Å, where O had 1 S at 1.48 Å, 3 Na at 2.34 to 2.51 Å and 2 O at 2.41 to 3.02 Å (of which 1 S is now 3.58 Å away), and lies 1.1 Å off the site, and 2 S atoms have moved 1.0 to 1.1 Å off their sites. At a charge of 0 the defect has the trapped hole. 34% of its orbital is on one S, with 20% on one Cl, 16% on another S and 26% in all on two O nearby. The first S's 2 bonds to O, of 1.52 Å, shorten by 0.03 Å, and its bond to S, of 2.13 Å, shortens by 0.13 Å. The S moves 0.21 Å relative to those neighbours. Of the atoms that hold it, one Cl and one O close from 4.52 to 3.73 Å.", "Formation energy, not settled: 1.75 eV with the Fermi level in mid-gap (0.59 eV at the valence-band top and −3.14 eV at the conduction-band bottom), under the conditions of growth that favour the defect most, with chemical potentials, counted from the elements at 0 K, of −2.06 eV for Cl and −2.38 eV for O, in equilibrium with elemental S, solid Na₂S₅ from the Materials Project, solid Na₂SO₄ from the Materials Project and solid NaCl from the Materials Project. Where the energy is below zero, the defect would form until it had moved the Fermi level. These energies put the crystal 44 meV per atom above its competing phases of other formulas, so it is taken as level with them, which narrows the chemical potentials' range or fixes them.", "At a charge of 0 the defect can capture an electron from the conduction-band bottom, which frees 2.74 eV. Its luminescence isn't settled, since its levels aren't, so these numbers are only for information. The atoms then move, by 6.0 amu^½ Å in mass-weighted distance, and give 1.69 eV to phonons, so the emission peaks at 1.05 eV. Of that relaxation, 0.46 eV is the correction for the cell's size, mostly for the ions' polarisation beyond it. The motion and its forces are only those within the cell. By the forces that set off that motion, the phonons' mean energy is 53 meV, and so the Huang–Rhys factor is 32. That makes the band 0.71 eV wide at half its height in the cold, and 0.80 eV at 300 K. The two states' parabolas cross 0.16 eV up, which is the classical barrier to capture without light. Any error in HSE06's gap passes into these energies.", "At a charge of −3 at least one starting structure didn't settle, or rearranged the whole cell, and is left out.", "These further numbers aren't settled. Another state at a charge of −3 isn't counted, since the whole cell rearranged. If it is counted, then by r²SCAN's own states, at +1, 0, −1, −2 and −3, without the trapped one, (−1/−3) lies 1.23 eV below the conduction-band bottom."], "on_the_method": {"known_error": "Twenty donors' levels were 0.15 eV from measured ones on average, but the seven deeper than 0.1 eV were 0.4 off and the worst 1.4; formation energies were 0.5 eV off for Schottky and Frenkel pairs, nearly all in halides, and a like calculation of neutral oxygen vacancies was 0.8 eV off."}}, "run_times": {"this_property": ["Our DFT code, r²SCAN single point (28 atoms, 24 k-points): 21 s on 4 vCPUs (Intel Xeon).", "Our DFT code, HSE06 single point with band energies (28 atoms, 12 k-points, bands at 2 k-points): 82 s on 16 vCPUs (Intel Xeon).", "Our DFT code, r²SCAN single point with band energies (28 atoms, 54 k-points, bands at 4 k-points): 9 s on 16 vCPUs (Intel Xeon).", "Our DFT code, r²SCAN DFPT Γ-point phonons, permittivity and Born charges with their ground state (28 atoms, 24 k-points, further k-points of its own for the field's response): 1.9 min on 16 vCPUs (Intel Xeon).", "pydefect, finite-size charge corrections, 38 runs: 2 to 4 s each on 4 vCPUs, summing to 79 s.", "Its runs, timed or not, include those on the perfect crystal, and any on an element, but not those behind its hull of competing phases."]}}